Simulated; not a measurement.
{"formula": "CsAgO", "space_group": "I4/mmm", "property": "point defect", "of": {"defect": "Ba on Cs's site"}, "method": {"name": "HSE06 supercell at one k-point, with the atoms held where r²SCAN+rVV10 left them after a search in PBEsol, and corrected for its size", "program": "VASP 6.6.1, with our DFT code for the band gap and the permittivities, and pydefect 0.10.1 for the correction"}, "notes": ["Charges from +1 to −1 were calculated, in a supercell of 48 atoms whose images lie 11.8 Å apart. There, at one mean-value k-point, away from Γ, VASP relaxed ten defect structures with PBEsol, and then, with r²SCAN+rVV10, the best at each charge that the defect held. A relaxation stops, often at its first step in the second functional, once it is predicted to gain under 4 meV more in the first or 8 meV in the second, and that gain is counted. One that runs out of steps may have up to 50 meV left. The size correction (after Kumagai and Oba) uses a static permittivity of 6.4 to 7.0 by axis.", "Only the nearest neighbours are listed, so longer bonds may be left out.", "The remaining notes are on the crystal's structure and ground state.", "A measured crystal that otherwise matches it is reported with a distortion to a lower symmetry, which the calculated one lacks.", "r²SCAN+rVV10 puts Cu's and Ag's filled d levels too high, so such a compound's gap is typically 0.8 to 1.5 eV too narrow, and can close."], "caution": "Some of these results are doubtful; see the notes after them.", "structure": {"cell": {"a": 10.131, "c": 6.129}, "sites": [["Cs", "8i", 0.3036, 0, 0], ["Ag", "8h", 0.3572, 0.3572, 0], ["O", "8j", 0.2144, 0.5, 0]], "relaxed_in": "r²SCAN+rVV10", "starting_structure": "a measured one from the Crystallography Open Database"}, "values": {"host_band_gap_eV": 2.75, "stable_charges": [1, 0], "transition_levels": [{"charges": "+1/0", "above_valence_band_eV": 2.62, "below_conduction_band_eV": 0.12, "kind": "shallow donor"}]}, "ground_state": {"method": "r²SCAN+rVV10", "program": "our DFT code", "energy_above_hull_meV_per_atom": 0, "magnetic_order": "none"}, "notes_on_the_results": {"notes": ["VASP then ran HSE06 on two of the defect's structures and on the perfect cell, with the atoms held. Those are the states that were stable in r²SCAN or might become so, and the hybrid hasn't tested any other charge. The valence-band top is the perfect cell's highest level, moved by r²SCAN's step from its k-point to the true top, and the gap of 2.7 eV is HSE06's by our DFT code.", "As the Fermi level rises through the gap, the defect's charge goes from +1 to 0. (+1/0) is shallow: no deeper state of its electron was found, and a hydrogen-like model with a calculated band mass of 0.4 free-electron masses binds it by roughly 0.12 eV. No negative state was found to be stable in the gap.", "Counting from the valence-band top, the study from r²SCAN+rVV10's energies, in the same gap, has (+1/0) shallow, about 0.12 eV from the conduction-band bottom by a hydrogen-like model.", "At a charge of +1, it has 4 O at 2.57 to 2.70 Å, where Cs had 4 O at 2.95 to 3.07 Å, and lies 0.3 Å off the site.", "In HSE06 some of the charge is in a band at a charge of 0, so that state is left out.", "At a charge of −1 the extra electrons spread widely from each of the search's usual starting structures that settled in PBEsol, whose conduction band lies too low. So four distorted starting structures were relaxed again at a k-point where that band lies 0.71 eV higher. None gave a settled structure with those electrons localised in the gap. A DX centre isn't ruled out.", "These further numbers aren't settled. A state at a charge of 0 isn't counted, since some of the charge is in a band. If it is counted, then by HSE06's own states, at +1 and 0, (+1/0) lies 0.17 eV below the conduction-band bottom. The energy of so spread an electron depends on the cell. At its one k-point, the perfect crystal's lowest empty level lies 0.19 eV above the conduction-band bottom, and the electron gains up to 0.10 eV by exchange with itself.", "A shallow level's depth isn't the hybrid's own, since the model takes its mass and permittivity from the study in r²SCAN. HSE06 often makes so wide a gap too narrow, by a few tenths of an eV or, in the widest, by over 2 eV, so levels may lie further from one edge or both than is given, and one just inside the true gap may be missed.", "The remaining notes are on the crystal's structure and ground state.", "The crystal's relaxation began in space group I4/m with 12 atoms in the primitive cell, and ended within 0.03 Å of the higher symmetry of space group I4/mmm.", "Learned potentials relaxed some other structures of this formula and put them higher, and DFT didn't calculate them, so one may still be lower."], "on_the_method": {"known_error": "Twenty donors' levels were 0.13 eV from measured ones on average, but the eight deeper than 0.1 eV were 0.3 off and the worst 1.2."}}, "run_times": {"this_property": ["Our DFT code, r²SCAN single point, 2 runs (12 atoms): 8 s (32 k-points) and 17 s (160 k-points) on 4 vCPUs (AMD EPYC).", "Our DFT code, r²SCAN single point with band energies, 2 runs (12 atoms, 32 k-points): 7 s (bands at 3 k-points) and 16 s (bands at 34 k-points) on 4 vCPUs (AMD EPYC).", "Our DFT code, HSE06 single point (12 atoms, 45 k-points): 41 s on 16 vCPUs (AMD EPYC).", "Our DFT code, r²SCAN single point with band energies (12 atoms, 81 k-points, bands at 4 k-points): 13 s on 4 vCPUs (AMD EPYC).", "Our DFT code, r²SCAN DFPT Γ-point phonons, permittivity and Born charges with their ground state (12 atoms, 45 k-points, further k-points of its own for the field's response): 34 s on 16 vCPUs (AMD EPYC).", "pydefect, finite-size charge corrections, 10 runs: 2 s each on 4 vCPUs, summing to 20 s.", "Its runs, timed or not, include those on the perfect crystal, and the semilocal search for the defect's structures."]}}